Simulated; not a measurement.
{"property": "core-level binding energies and their shifts (XPS)", "surface": "α-cristobalite SiO₂(101) with 4.9 single silanols per nm²", "species": "InEt3 (triethylindium), adsorbed whole. Its In is bonded to 1 O of the surface.", "structure_from": "r²SCAN+rVV10 in our DFT code relaxed it, after a search with a learned potential. It's the lowest structure found in which the adsorbate stays whole, and its reactions, which may lead lower, weren't searched for. In that functional it lies at -1.04 eV from the clean slab and the free adsorbate.", "series": ["Core levels after adsorption of compounds of In on α-cristobalite SiO₂(101) with 4.9 single silanols per nm², changing the ligands", "Core levels after adsorption of the compounds MEt3 on α-cristobalite SiO₂(101) with 4.9 single silanols per nm², changing the central atom M", "Core levels after adsorption of InEt3 on hydroxylated crystalline oxides, changing the oxide", "Core levels after adsorption of InEt3 on the metals, nitrides and oxides that meet in selective deposition, changing the surface"], "slab": "The slab was cut from the bulk crystal, with two sheets of tetrahedra. Its lowest layers are held at the bulk's places, and their cut bonds are capped with H. Its top was annealed with the learned potential PET-MAD-S 1.6, and r²SCAN+rVV10 then chose among several forms. Here its cell has 64 O, 32 Si, 31 H, In and 6 C in all, on 1.63 nm², which makes 0.61 of the added species per nm².", "definition": "A binding energy is the energy that takes one electron out of that atom's core shell, with the other electrons relaxed and the nuclei held, as in the main line of an X-ray photoelectron spectrum (XPS). It counts from the clean face's vacuum level, with the substrate's own lines held where they are on the clean face, as spectra are aligned in practice. A measured spectrum counts from the sample's Fermi level, and so lies several eV lower, so it's the distances between the lines here, the substrate's included, that compare with one. A shift is this line less the other, so that a positive one is a higher binding energy. Its initial-state part is the change in the depth of the shell's Kohn–Sham level without a hole, and its final-state part is the rest, which is negative where the hole is better screened. Satellites, multiplets and vibrations are left out.", "method": "Plane-wave PAW DFT in VASP 6.6.1, in r²SCAN, HSE06 and PBEsol, all on that one structure, with a cutoff of 450 eV, real-space projectors, Gaussian smearing of 0.05 eV, the Γ point, and the Coulomb kernel cut off across the vacuum. The PAW files are O, Si_GW, H, In_d and C. Each energy is the difference of two self-consistent total energies, with and without the hole (ΔSCF). The hole is spherical and has no spin, and the rest of the core is frozen. The runs have no spin. The electron leaves the slab. Our own classical correction turns the thin slab, with a hole in every cell, into a thick solid with one hole. It treats the hole as a charge in a layered dielectric (after Komsa and Pasquarello, Phys. Rev. Lett. 110, 095505, 2013), whose permittivity is the slab's own answer to a field in r²SCAN. With a hole the bands' fillings are held, with few or no empty bands, so VASP's warnings of too few bands and of their order are expected. The energy is minimised until a step gains under 3 meV, or for at most 16 steps (twice, if those still gain over 30), in PBEsol from the ground state's orbitals, and then in each other functional from the last one's. That aims at the state which grows out of the ground state, though where the hole pulls an empty level down, electrons can drift into it. Charges are Bader's, from critic2, and count the hole's own. They're only a rough guide to a shift, since a hole makes its atom's basin swell, and the border between two atoms of one element moves easily. So a species' gain of Bader electrons overstates what the hole draws from the slab, most of all where its atom is bonded to the surface. A bond here is a distance within about 0.4 Å of the sum of two covalent radii.", "scale": "The calculation gives only differences, so each functional is made to match one measured line of each element, which no shift depends on: In 3d5/2 at 443.9 eV from the Fermi level in indium (as given by the X-Ray Data Booklet), with HSE06 made to match r²SCAN on InMe3 gas instead; C 1s at 290.84 eV in CH4 gas (as given by Wang and Chong, 2025); O 1s at 539.9 eV in H2O gas (as given by Ozaki et al., 2016); Si 2p3/2 at 107.1 eV in SiH4 gas (our estimate from the 107.3 eV that Ozaki et al., 2016 give for Si 2p, which we take for the doublet's centre). ", "known_errors": "Our lab check was on OH, water and small molecules on oxides, half of them on TiO₂. r²SCAN missed 14 measured shifts between two lines of one element in one sample by 0.30 eV on average, or 11% of their mean size (HSE06 by 0.31 eV and PBEsol by 0.29 eV), and by 1.1 at most, and had the right sign in 14 of the 14 of 0.2 eV or more. It missed 4 distances between lines of unlike elements by 0.34 eV on average, or 0.16% (HSE06 by 0.26 eV and PBEsol by 0.53 eV), and by 0.5 at most. That met our own marks. It had no case like this one, with such a species on this sort of substrate, so these values' errors may be larger. The scale of In is set in a metallic crystal, and carries over to other materials less well. On such scales r²SCAN's binding energies of gases were off from measurements by -0.1 to +0.1 eV for Sn, -1.2 to -0.3 eV for Ti, -1.1 to -0.3 eV for Cr, +0.3 to +0.4 eV for Fe and +0.2 to +0.9 eV for Co (at most 0.3%), and no other element was tested. A distance between such a line and another element's has that error too, and shifts between like compounds should be surer. On the molecules by which we chose the PAW files, r²SCAN's shifts differed on average from those of all-electron PySCF, whose whole core relaxes, by 0.04 eV for In (2%; 3 molecules; 0.08 eV in the final-state part alone), 0.05 eV for C (1%; 10 molecules; 0.03 eV in the final-state part alone), 0.03 eV for O (2%; 8 molecules; 0.05 eV in the final-state part alone) and 0.18 eV for Si (7%; 6 molecules; 0.11 eV in the final-state part alone). In tests on a few insulators and semiconductors, a line moved by 0.03 eV on average and 0.16 at most with the holes twice as far apart, at the same coverage (21 holes, in PBEsol); by 0.03 eV on average and 0.10 at most with a thicker slab (9 holes, in PBEsol); by 0.01 eV on average and 0.08 at most with a finer k-mesh (15 holes, in PBEsol); by 0.03 eV on average and 0.13 at most with a cutoff of 600 eV and exact projectors (9 holes, in r²SCAN). Between our thin slabs of one compound, the distance of the substrate's own lines from each other varies by up to about 0.4 eV (0.7 in SrTiO₃). No shift of a surface species from a free molecule was checked against measurements, and such a one also has the error of the face's vacuum level. The lines are for this coverage, and include the field of the species in the other cells. In three PBEsol tests outside metals, a quarter of the coverage moved a line by 0.14 to 0.37 eV, or 14 to 27% of the species' change to the vacuum level. A line also depends on its structure: bonds 0.02 Å shorter moved one molecule's Hf 4f by 0.22 eV.", "substrate": {"about": "Its own lines are of a hole on one atom near the clean slab's middle, which is only 4 Å under its outermost atoms, moved by their initial-state shifts to the mean of that element's atoms there.", "binding_energy_eV": {"Si 2p3/2": {"r²SCAN": 108.64, "HSE06": 108.69, "PBEsol": 108.4}, "O 1s": {"r²SCAN": 537.97, "HSE06": 537.95, "PBEsol": 537.94}}, "electronic_permittivity_in_the_slab's_middle_in_r²SCAN": 2.2, "change_of_the_vacuum_level_from_the_clean_face's_in_r²SCAN_eV": -0.03}, "lines": [{"line": "In 3d5/2", "atom": "In1", "which_is": "In in InEt3, bonded to 3 C, and to O of the surface", "atoms_like_it_with_itself": 1, "bond_lengths_ang": {"C": [2.19, 2.19, 2.21], "surface O": [2.4]}, "height_over_the_clean_face's_outermost_heavy_atom_ang": 2.2, "binding_energy_eV": {"r²SCAN": 449.09, "HSE06": 449.1, "PBEsol": 449.06}, "shifts": [{"from": "free InEt3's In bonded to 3 C", "eV": {"r²SCAN": -1.04, "HSE06": -1.04, "PBEsol": -1.07}, "initial-state_part_in_r²SCAN_eV": -0.4, "final-state_part_in_r²SCAN_eV": -0.64}], "in_r²SCAN": {"bader_charge_without_and_with_the_hole_e": [1.22, 1.57], "species'_gain_of_bader_electrons_with_the_hole": 0.08, "correction_for_the_hole's_images_already_included_eV": 2.26}}, {"line": "C 1s", "atom": "C2", "which_is": "C in InEt3, bonded to 2 H, C and In", "atoms_like_it_with_itself": 3, "bond_lengths_ang": {"H": [1.09, 1.09], "C": [1.53], "In": [2.19]}, "height_over_the_clean_face's_outermost_heavy_atom_ang": 2.9, "binding_energy_eV": {"r²SCAN": 288.71, "HSE06": 288.76, "PBEsol": 288.83}, "shifts": [{"from": "free InEt3's C bonded to 2 H, C and In", "eV": {"r²SCAN": -0.55, "HSE06": -0.55, "PBEsol": -0.58}, "initial-state_part_in_r²SCAN_eV": -0.04, "final-state_part_in_r²SCAN_eV": -0.51}], "in_r²SCAN": {"bader_charge_without_and_with_the_hole_e": [-0.31, -1.12], "species'_gain_of_bader_electrons_with_the_hole": 0.06, "range_of_the_like_atoms'_initial-state_shifts_from_this_one_eV": [-0.18, 0.04], "correction_for_the_hole's_images_already_included_eV": 2.32}}, {"line": "C 1s", "atom": "C3", "which_is": "C in InEt3, bonded to 3 H and C", "atoms_like_it_with_itself": 2, "bond_lengths_ang": {"H": [1.09, 1.09, 1.1], "C": [1.53]}, "height_over_the_clean_face's_outermost_heavy_atom_ang": 1.4, "binding_energy_eV": {"r²SCAN": 289.36, "HSE06": 289.37, "PBEsol": 289.35}, "shifts": [{"from": "free InEt3's C bonded to 3 H and C", "eV": {"r²SCAN": -0.89, "HSE06": -0.9, "PBEsol": -0.94}, "initial-state_part_in_r²SCAN_eV": -0.18, "final-state_part_in_r²SCAN_eV": -0.71}], "in_r²SCAN": {"bader_charge_without_and_with_the_hole_e": [0.01, -1.12], "species'_gain_of_bader_electrons_with_the_hole": 0.04, "range_of_the_like_atoms'_initial-state_shifts_from_this_one_eV": [0.0, 0.2], "correction_for_the_hole's_images_already_included_eV": 2.21}}, {"line": "C 1s", "atom": "C4", "which_is": "C in InEt3, bonded to 3 H and C", "atoms_like_it_with_itself": 1, "bond_lengths_ang": {"H": [1.1, 1.1, 1.1], "C": [1.53]}, "height_over_the_clean_face's_outermost_heavy_atom_ang": 2.3, "binding_energy_eV": {"r²SCAN": 289.97, "HSE06": 289.99, "PBEsol": 289.97}, "shifts": [{"from": "free InEt3's C bonded to 3 H and C", "eV": {"r²SCAN": -0.28, "HSE06": -0.28, "PBEsol": -0.31}, "initial-state_part_in_r²SCAN_eV": 0.37, "final-state_part_in_r²SCAN_eV": -0.65}], "in_r²SCAN": {"bader_charge_without_and_with_the_hole_e": [0.01, -1.09], "species'_gain_of_bader_electrons_with_the_hole": 0.05, "correction_for_the_hole's_images_already_included_eV": 2.29}}, {"line": "O 1s", "atom": "O5", "which_is": "surface O bonded to H and Si, and to In of the species", "atoms_like_it_with_itself": 1, "bond_lengths_ang": {"H": [0.97], "Si": [1.64], "species In": [2.4]}, "hydrogen_bonds": ["donated to O, 2.17 Å from the H"], "height_over_the_clean_face's_outermost_heavy_atom_ang": 0.0, "binding_energy_eV": {"r²SCAN": 538.64, "HSE06": 538.62, "PBEsol": 538.55}, "shifts": [{"from": "the substrate's own line", "eV": {"r²SCAN": 0.67, "HSE06": 0.67, "PBEsol": 0.61}, "initial-state_part_in_r²SCAN_eV": 0.56, "final-state_part_in_r²SCAN_eV": 0.11}], "in_r²SCAN": {"bader_charge_without_and_with_the_hole_e": [-1.49, -0.93], "correction_for_the_hole's_images_already_included_eV": 2.09}}], "agreement_of_the_functionals": {"shifts_whose_sign_they_agree_on": 5, "shifts_whose_sign_they_disagree_on": 0, "their_mean_span": "0.04 eV, or 6% of the shifts' mean size"}, "clean_face's_top_atoms'_binding_energies_in_r²SCAN_eV": ["O bonded to H and Si, 0.3 Å deep: 538.52", "O bonded to 2 Si, 1.3 Å deep: 538.13", "O bonded to 2 Si, 1.9 Å deep: 538.04", "O bonded to 2 Si, 2.9 Å deep: 537.98"], "structure": {"about": "In Å, with z along the outward normal. The atoms with lines are numbered, and the rest of the species and the slab's nearest atoms follow.", "cell_ang": [[12.857, 0.0, 0.0], [-2.052, 12.692, 0.0], [0.0, 0.0, 23.0]], "atoms": ["In1 0.00 0.00 0.00", "C2 -0.73 -1.94 0.73", "C3 3.00 -0.41 -0.79", "C4 -2.05 -2.37 0.09", "O5 -0.12 -0.81 -2.26", "C -0.89 2.88 -0.84", "C -1.52 1.54 -0.46", "H -1.62 3.67 -1.04", "H -0.27 2.79 -1.74", "H -0.24 3.26 -0.05", "H -2.08 1.09 -1.29", "H -2.21 1.65 0.39", "H -1.94 -2.54 -0.98", "H -2.44 -3.31 0.51", "H -2.83 -1.61 0.25", "H 0.04 -2.70 0.55", "H -0.84 -1.88 1.81", "C 2.10 0.60 -0.08", "H 2.98 -1.39 -0.31", "H 2.69 -0.56 -1.83", "H 4.05 -0.08 -0.82", "H 2.15 1.57 -0.58", "H 2.46 0.76 0.95", "H -0.13 -1.78 -2.32", "Si 0.00 0.03 -3.67", "H -3.42 2.23 -1.59", "H -3.48 -1.41 -1.75", "O 0.18 -1.06 -4.84", "O 1.23 1.06 -3.55", "O -1.35 0.86 -3.94", "O -2.51 4.32 -3.52", "O -4.11 2.69 -2.10", "O 2.33 -2.27 -3.98", "O -3.77 -0.89 -2.51", "O 0.09 -3.92 -2.59", "O 0.02 4.45 -4.22", "O 3.29 -3.86 -2.20", "H 0.97 -3.98 -2.20", "O 3.76 1.25 -4.22", "O 4.92 -2.13 -3.53", "Si 3.65 -3.13 -3.61", "O 5.55 2.27 -2.51", "O -3.04 -2.94 -4.05", "Si -3.76 3.30 -3.56", "Si 1.20 -2.27 -5.13", "O 1.80 5.51 -2.52", "Si 1.57 4.81 -3.98"]}, "run_times": ["the ground state of a slab in VASP, in PBEsol and then r²SCAN and then HSE06, with its answer to a field (134 atoms): 2,120 s on 16 vCPUs (AMD EPYC).", "a core hole of a slab in VASP, in PBEsol and then r²SCAN and then HSE06, 5 runs (134 atoms): 727 to 1,010 s each on 16 vCPUs (AMD EPYC, Intel Xeon)."]}